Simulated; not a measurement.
{"formula": "Cs2AgBaCl5", "space_group": "Cmc2_1", "property": "relaxed structure and formation energy", "method": {"name": "r²SCAN+rVV10", "program": "dft"}, "notes": ["A learned potential took the relaxation's first steps, and DFT finished it. No distortion of lower symmetry was looked for, except any that an order of spins or orbitals brings, so the crystal may be unstable against one.", "The hull is built from a list of measured and predicted phases of these elements, in the same method. Most of those were relaxed by a learned potential and then loosely by DFT, which in a few left the potential's cell as it was.", "In our tests the cohesive energies of 22 transition metals missed by 0.4 eV per atom on average, and a compound carries its elements' errors in proportion.", "A label such as Cs1 counts that element's sites, in the structure's order.", "The formation energy is relative to bcc Cs, fcc Ag, bcc Ba and Cl₂ molecules.", "Our list of phases has no other structure of this formula, so none was compared.", "r²SCAN+rVV10 puts Cu's and Ag's filled d levels too high, so such a compound's gap is typically 1 to 2 eV too narrow, and can close."], "caution": "Some of these results are doubtful; see the notes after them.", "structure": {"cell": {"a": 4.627, "b": 18.864, "c": 13.852}, "sites": [["Cs", "4a", 0, 0.1084, 0], ["Cs", "4a", 0, 0.1312, 0.3526], ["Ag", "4a", 0, 0.4697, 0.2679], ["Ba", "4a", 0, 0.1866, 0.6614], ["Cl", "4a", 0, 0.0238, 0.6862], ["Cl", "4a", 0, 0.2938, 0.0204], ["Cl", "4a", 0, 0.3228, 0.31], ["Cl", "4a", 0, 0.3446, 0.6758], ["Cl", "4a", 0, 0.4847, 0.9383]], "relaxed_in": "r²SCAN+rVV10", "before_relaxation": {"source": "a calculated one from the Alexandria database", "space_group": "Cmc2_1", "cell": {"a": 4.667, "b": 19.767, "c": 14.657}, "sites": [["Cs", "4a", 0, 0.1059, 0], ["Cs", "4a", 0, 0.1266, 0.3443], ["Ag", "4a", 0, 0.4562, 0.2531], ["Ba", "4a", 0, 0.1931, 0.6533], ["Cl", "4a", 0, 0.0354, 0.671], ["Cl", "4a", 0, 0.2957, 0.0153], ["Cl", "4a", 0, 0.3167, 0.2945], ["Cl", "4a", 0, 0.3452, 0.6695], ["Cl", "4a", 0, 0.4932, 0.9116]]}}, "values": {"formation_energy_eV_per_atom": -2.152, "energy_above_hull_meV_per_atom": 53, "cohesive_energy_eV_per_atom": 3.65, "band_gap_eV": 3.48, "gap_is_direct": true, "least_direct_gap_eV": 3.48, "density_g_per_cm3": 3.78, "volume_Å3_per_atom": 33.59, "magnetic_order": "none", "dimensions_of_bonding": 3, "is_polar": true, "nearest_neighbours_Å": {"Ag–Cl": 2.51, "Ba–Cl": 2.99, "Cs–Cl": 3.39}, "neighbours": {"Cs1 and Cs2": "8 Cl at 3.39 to 3.74 Å", "Ag": "4 Cl (1 at 2.51, 2 at 2.58 and 1 at 2.83 Å) [AgCl₄, with angles of 98, 113 and 128°]", "Ba": "6 Cl at 2.99 to 3.10 Å [BaCl₆ octahedron, angles 82 to 101°]", "Cl1": "2 Ag at 2.58 Å (128° apart), 1 Ba at 3.09 Å and 2 Cs at 3.59 and 3.72 Å", "Cl2": "2 Ba at 3.05 Å (99° apart) and 3 Cs (1 at 3.51 and 2 at 3.57 Å)", "Cl3": "1 Ag at 2.83 Å, 2 Ba at 3.10 Å and 3 Cs (1 at 3.66 and 2 at 3.74 Å)", "Cl4": "1 Ba at 2.99 Å and 4 Cs (2 at 3.40 and 2 at 3.47 Å)", "Cl5": "1 Ag at 2.51 Å and 4 Cs (2 at 3.39 and 2 at 3.40 Å)"}, "lowest_mixture_of_other_formulas": [{"formula": "CsAgCl2", "space_group": "Cmcm", "share_of_atoms": 0.444, "formation_energy_eV_per_atom": -1.518, "structure_is_from": "the Materials Project"}, {"formula": "BaCl2", "space_group": "Pnma", "share_of_atoms": 0.333, "formation_energy_eV_per_atom": -3.03, "structure_is_from": "the Materials Project"}, {"formula": "CsCl", "space_group": "Pm-3m", "share_of_atoms": 0.222, "formation_energy_eV_per_atom": -2.341, "structure_is_from": "the Materials Project"}], "energy_above_that_mixture_meV_per_atom": 53}, "notes_on_the_results": {"notes": ["The crystal's relaxation moved far from the starting structure.", "Through its 4 Cl, Ag shares edges with 2 Ba, and corners with 2 Ag (Ag–Cl–Ag 128°). Through its 6 Cl, Ba shares edges with 2 Ag and 2 Ba. That count leaves out Cs.", "No moments survive from a start with parallel spins.", "The band gap is direct, at Γ."], "on_the_method": {"known_error": "On compounds with a large volume per atom in our tests, it missed measured formation enthalpies by 0.06 eV per atom and volumes by 1.7% on average. Its competing phases and elements may have used any of our builds. Put on one zero, their energies agreed within 0.13 meV per atom in nine of ten, but about one magnetic run in fifty ended in another state."}}, "run_times": {"relaxation_and_ground_state": ["The learned potential PET-MAD, first guess at the structure, which DFT may not use (18 atoms): 18 s on 4 vCPUs (AMD EPYC).", "r²SCAN+rVV10 single point (18 atoms, 20 k-points, spin-polarised): 20 s on 4 vCPUs (AMD EPYC).", "r²SCAN+rVV10 single point (18 atoms, 80 k-points): 10 s on 16 vCPUs (AMD EPYC).", "r²SCAN+rVV10 relaxation (18 atoms, 20 k-points, 8 steps): 17 s on 16 vCPUs (AMD EPYC).", "r²SCAN+rVV10 single point with band energies (18 atoms, 20 k-points, bands at 54 k-points): 79 s on 16 vCPUs (Intel Xeon).", "r²SCAN+rVV10 single point with band energies (18 atoms, 20 k-points, bands at 5 k-points): 14 s on 4 vCPUs (AMD EPYC).", "Together these used 32 vCPU-minutes."]}}